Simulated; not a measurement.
{"formula": "BaTe", "space_group": "P6_3/mmc", "property": "point defect", "of": {"defect": "interstitial Te"}, "method": {"name": "r²SCAN+rVV10 supercell at one k-point, searched from several starting structures in PBEsol, corrected for its size, and set against HSE06's band edges", "program": "VASP 6.6.1, with our DFT code for the band edges and the permittivity, and pydefect 0.10.1 for the correction"}, "notes": ["Charges from +2 to −2 were calculated, in a supercell of 48 atoms whose images lie 9.6 Å apart. There, at one mean-value k-point, away from Γ, VASP relaxed 16 defect structures with PBEsol, and then, with r²SCAN+rVV10, the best at each charge that the defect held. A relaxation stops, often at its first step in the second functional, once it is predicted to gain under 4 meV more in the first or 8 meV in the second, and that gain is counted. One that runs out of steps may have up to 50 meV left. The size correction (after Kumagai and Oba) uses a static permittivity of 9.3 to 13.2 by axis.", "Only the nearest neighbours are listed, so longer bonds may be left out.", "The remaining notes are on the crystal's structure and ground state.", "The gap in r²SCAN+rVV10 is typically 20 to 30% too narrow, by our tests."], "values": {"host_band_gap_eV": 2.01, "stable_charges": [0], "transition_levels": [], "formation_energy_with_fermi_level_at_valence_band_top_eV": {"+2": 0.79, "+1": 0.4, "0": 0.38, "-2": 5.29}, "formation_energy_with_fermi_level_in_mid_gap_eV": 0.38, "growth_for_these_energies": {"favours_the_defect": "most", "chemical_potentials_from_elements_at_0_K_eV": {"Te": -0.23}, "in_equilibrium_with": ["solid BaTe₂ from the Materials Project"]}, "opposite_growth": {"chemical_potentials_from_elements_at_0_K_eV": {"Te": -3.78}, "in_equilibrium_with": ["solid Ba₆Te₅ from Alexandria"], "adds_to_formation_energy_eV": 3.55}}, "structure": {"cell": {"a": 4.803, "c": 8.586}, "sites": [["Ba", "2c", "1/3", "2/3", 0.25], ["Te", "2a", 0, 0, 0]], "relaxed_in": "r²SCAN+rVV10", "starting_structure": "a calculated one from the Alexandria database"}, "ground_state": {"method": "r²SCAN+rVV10", "program": "our DFT code", "energy_above_hull_meV_per_atom": 79, "magnetic_order": "none"}, "notes_on_the_results": {"notes": ["Aligned by the mean electrostatic potential, HSE06's valence-band top lies 0.24 eV below r²SCAN+rVV10's, and its conduction-band bottom 0.24 eV above r²SCAN+rVV10's, whose gap is 1.53 eV with the supercell's settings. These values leave out spin–orbit coupling, which narrows the ground state's gap by 0.09 eV. Unless it is said below, a deep level stays put while those edges move, so its depth changes by that edge's shift.", "The defect is neutral at every Fermi level, with no level in the gap. No positive state was found to be stable in the gap (though the crossing (+1/0) lies only 0.02 eV inside the valence band). No negative state was found to be stable in the gap (though the crossing (0/−2) lies only 0.45 eV inside the conduction band).", "At a charge of 0, it has 2 Te at 3.00 to 3.29 Å and 4 Ba at 3.23 to 3.54 Å, and one Te atom has moved 1.4 Å away from it.", "At a charge of +2 it or the atoms near it can rearrange, but the best such structure that was found misses being stable by 0.42 eV where it comes nearest: it has 3 Te at 2.88 to 3.22 Å and 2 Ba at 3.33 to 3.37 Å, and 3 Te atoms have moved 0.7 to 0.9 Å off their sites.", "From its element at 0 K, whatever else that would form, it costs 0.23 eV less.", "The remaining notes are on the crystal's structure and ground state.", "The crystal lies 79 meV per atom above another structure of this formula, a measured one (COD 9008602) in space group Fm-3m."], "on_the_method": {"known_error": "This sort of defect wasn't checked systematically, but donors' levels deeper than 0.1 eV were 0.4 eV from measured ones on average, and anion vacancies' 0.6 eV; formation energies were 0.5 eV off for Schottky and Frenkel pairs, nearly all in halides, and a like calculation of neutral oxygen vacancies was 0.8 eV off."}}, "run_times": {"this_property": ["Our DFT code, r²SCAN single point, 2 runs (4 atoms): 4 s (75 k-points) and 5 s (320 k-points) on 4 vCPUs (AMD EPYC).", "Our DFT code, r²SCAN single point with band energies, 3 runs (4 atoms): from 5 s (75 k-points, bands at 19 k-points) to 7 s (144 k-points, bands at 4 k-points) on 4 vCPUs, summing to 19 s.", "Our DFT code, HSE06 single point with band energies (4 atoms, 75 k-points, bands at 1 k-point): 20 s on 16 vCPUs (Intel Xeon).", "Our DFT code, r²SCAN DFPT Γ-point phonons, permittivity and Born charges with their ground state (4 atoms, 144 k-points, 405-point k-mesh for the density and further k-points of its own for the field's response): 99 s on 4 vCPUs (Intel Xeon).", "pydefect, finite-size charge corrections, 14 runs: 2 to 5 s each on 4 vCPUs, summing to 41 s.", "Its runs, timed or not, include those on the perfect crystal, and any on an element, but not those behind its hull of competing phases."]}}